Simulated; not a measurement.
{"formula": "TlCuPaSe3", "space_group": "Cmcm", "property": "effective masses", "method": {"name": "r²SCAN+rVV10 without spin–orbit coupling or phonons, as the bare bands' conductivity masses, averaged over each edge's carriers at 300 K", "program": "The DFT code and BoltzTraP2 26.3.1"}, "notes": ["A carrier's mass is the harmonic mean over directions.", "The distance to the next band is the least at one k-point, among the states within 0.1 eV of the edge.", "The masses are averaged over magnetic domains.", "Spin–orbit coupling splits a degenerate valence top, and can make the holes' density-of-states mass lighter.", "The moments are held in their order, which a real crystal may have lost at 300 K. Another order, even of nearly the same energy, can halve or double a heavy mass.", "Values are capped at 50 mₑ. A heavier mass is only rough, and the interpolation's noise can make it far too light.", "In reality an actinide's 5f bands are much changed by spin–orbit coupling and by correlation, which are left out, so the figures for any edge that is made of them are only a rough guide.", "The remaining notes are on the crystal's structure and ground state.", "Few compounds of Pa have been made, so a missing competing phase is likelier than usual.", "A partly filled 5f shell has several states in r²SCAN, and a calculation can end in one that is up to 0.1 eV per atom above the lowest, with another gap and another ranking of the magnetic orders.", "r²SCAN puts the filled 5f levels of protactinium too high and the empty ones too low, so the real gap may be much wider than r²SCAN's.", "With spin–orbit coupling a gap in r²SCAN+rVV10 is usually too narrow, so it needn't be nearer the real one than the gap without.", "r²SCAN+rVV10 can choose the wrong magnetic order, or give one to a crystal that really has none."], "caution": "Some of these results are doubtful; see the notes after them.", "structure": {"cell": {"a": 4.121, "b": 14.244, "c": 10.742}, "sites": [["Tl", "4c", 0, 0.2518, 0.25], ["Cu", "4c", 0, 0.535, 0.25], ["Pa", "4a", 0, 0, 0], ["Se", "4c", 0, 0.9342, 0.25], ["Se", "8f", 0, 0.3682, 0.5629]], "relaxed_in": "r²SCAN+rVV10", "starting_structure": "a calculated one from the Open Quantum Materials Database"}, "values": {"electron_mass_mₑ": 4.7, "electron_masses_by_direction_mₑ": {"along a": 2.5, "along b": 6.0, "along c": 12}, "electron_density_of_states_mass_mₑ": 6.8, "effective_density_of_conduction_states_at_300_K_per_cm3": 4.4e+20, "distance_to_the_next_conduction_band_of_its_spin_eV": 0.0, "hole_mass_mₑ": 49, "hole_masses_by_direction_mₑ": {"along a": 22, "along c": "over 50", "along b": "over 50"}, "hole_density_of_states_mass_mₑ": 24, "effective_density_of_valence_states_at_300_K_per_cm3": 3e+21, "distance_to_the_next_valence_band_of_its_spin_eV": 0.0}, "ground_state": {"method": "r²SCAN+rVV10", "program": "dft", "energy_above_hull_meV_per_atom": 0, "magnetic_order": "antiferromagnetic"}, "notes_on_the_results": {"notes": ["Holes: 22.3 mₑ along a, 110 along c and 140 along b, with a harmonic mean of 49.1. Their density-of-states mass, with all bands and valleys, is 24.2 mₑ. Two bands of one spin meet at the edge, to within 5 meV.", "The gap of these bands, 0.68 eV, is well under HSE06's, 2.18, so their edges may be other states than the real ones, or have other shapes.", "The magnetic cell is twice as large as the crystal's primitive cell. That folds the bands, so the next band can be the same one, brought from another wavevector.", "The remaining notes are on the crystal's structure and ground state.", "The ground state's moments on protactinium are the spins alone, without the orbital moments that spin–orbit coupling brings. The real moments on protactinium, and their order, may be quite different, or they may vanish.", "Against the structure on which the magnetic orders were first compared, the lowest one's relaxation strains the crystal by up to 3.0%.", "The ground state's band edges weren't searched for again with spin–orbit coupling, so its gap with that may be too wide."], "on_the_method": {"known_error": "We have no test on magnets or on bands as narrow as its electrons' and holes', whose masses depend strongly on the functional, and whose real carriers often hop as small polarons."}}, "run_times": {"this_property": ["r²SCAN+rVV10 single point with band energies, 6 runs (24 atoms, 72 k-points, spin-polarised): from 44 s (bands at 32 k-points) to 9.2 min (bands at 320 k-points) on 16 vCPUs, summing to 23 min.", "BoltzTraP2, band interpolation and Boltzmann transport (24 atoms, 20 bands, 445 irreducible k-points): 5 s on 4 vCPUs (AMD EPYC).", "Together these used 6.1 vCPU-hours."]}}